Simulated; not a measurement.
{"formula": "Ti4CuAu", "space_group": "P4/mmm", "property": "Bader charges", "method": {"name": "r²SCAN, with Bader's analysis of the density", "program": "our DFT code", "known_error": "In our tests on over 100 crystals, our DFT code's and VASP's mean charges of an element differed by 0.01 e in the median, and by about 0.3 e at most, in perchlorates, where our DFT code's match a calculation with all the electrons."}, "notes": ["A Bader charge is not an oxidation state: in a salt it's usually smaller, and in an alloy it also counts how the atoms share the space.", "Our own script averages the atoms' charges, and gives any maximum of the density on a bond between two like atoms of a non-metal or metalloid to those atoms.", "Electrons between the atoms, as in an electride, count as an atom's unless the density has a maximum there.", "The values leave out spin–orbit coupling."], "caution": "Some of these results are doubtful; see the notes after them.", "values": {"mean_charges_e": {"Ti": null, "Cu": -1.22, "Au": -1.31}, "mean_basin_volumes_Å3": {"Ti": 13.2, "Cu": 18.3, "Au": 23.0}, "electrons_outside_the_atoms_per_formula_unit": null}, "structure": {"cell": {"a": 2.967, "c": 10.966}, "sites": [["Ti", "2g", 0, 0, 0.3235], ["Ti", "2h", 0.5, 0.5, 0.1534], ["Cu", "1a", 0, 0, 0], ["Au", "1d", 0.5, 0.5, 0.5]], "relaxed_in": "r²SCAN", "starting_structure": "a calculated one from the Open Quantum Materials Database"}, "ground_state": {"method": "r²SCAN", "program": "our DFT code", "energy_above_hull_meV_per_atom": 64, "magnetic_order": "none"}, "notes_on_the_results": {"notes": ["The density has maxima away from the nuclei, whose 0.56 electrons per formula unit belong to no atom.", "Some are so faint that a small change of the density could remove them. Ti has +0.77 e with them and about +0.63 without, so its charge is not settled.", "The basins leave out 3% of the cell, where the density is under 0.001 electrons per bohr³ or belongs to no atom."]}, "run_times": {"this_property": ["Our DFT code, r²SCAN single point with Bader charges (6 atoms, 864 k-points): 18 s on 4 vCPUs (AMD EPYC)."]}}